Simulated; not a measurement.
{"material": "amorphous SiO₂/largely crystalline HfO₂ with an oxide layer of 75% Al and 25% Zr", "family": "dipole layers between amorphous silica and largely crystalline hafnia", "design": {"dopant": "Al", "codopant": "Zr", "share": 25}, "added_cations_1e14_per_cm2": {"Al": 5.44, "Zr": 1.81}, "method": "Learned potentials made this structure. NEP89 quenched the two films, and PET-MAD relaxed them, and then, with every mass set to 25 u, melted the middle of the stack at 5000 K, held it at 3200 K for 4.5 ps, cooled it to 1400 K in 9 ps and then to 100 K, and relaxed it. r²SCAN at 500 eV (PAW, Γ point, dipole correction) then relaxed it for up to 12 steps, towards 0.12 eV/Å. Atoms tagged 0 stayed where the potentials put them, and those tagged 2 moved as one body. The undoped stacks' and crystalline oxides' values were calculated beforehand in the DFT code, with the same PAW files. A threshold shift is the vacuum step of a blank, which is the same stack with a layer of HfO₂, less this stack's.", "check_against_measurements": "This method missed its check: for six elements, differences between mean shifts were 0.32 V off, where 0.25 was allowed and predicting no change gives 0.44. That supports a large change's direction, and not its size. The other quantities are unchecked. Measured with Al alone, in other stacks: +40 mV for each 10¹⁴/cm² (Suarez-Segovia et al., IEEE Electron Device Letters), and +0.12 V for 0.56 nm of its oxide (Zheng et al., IEEE Transactions on Electron Devices, 2022). No measured shift was compared for Zr.", "limits": "There is no silicon channel, gate metal or fixed charge, and the layer was put at the interface by hand. The potentials have no explicit long-range electrostatics. PET-MAD's energies favour large dipoles more than r²SCAN's do, so it probably exaggerates differences between layers. The slab's free faces can set its gap. The melt's height is fixed by an assumed volume for each oxide, which the added thickness mostly repeats.", "note": "This is one small glass. Its step scatters from glass to glass by 0.6 to 1.2 V, depending on the layer, so only the mean of many is a prediction. A state's shares are as the DFT code divides it among the atoms, and another division would give other shares.", "zero_of_the_shifts": "The blank only adds HfO₂ to HfO₂, which should shift nothing, yet its vacuum step lies 0.26 ± 0.05 V from that of the stack with no layer, for an unknown cause. So the zero of these shifts is unsure by about that much, and those from the blank were mostly more negative than the measured ones.", "threshold_shift_of_all_cells_V": {"mean": 0.137, "standard_error": 0.077, "cells": 126, "mean_from_the_stack_with_no_layer": 0.397}, "r2SCAN": {"vacuum_step_hafnia_less_silica_eV": -1.931, "slab_gap_eV": 4.165, "highest_filled_state_shares": {"O": 0.94, "Si": 0.01, "Hf": 0.04, "Al": 0.01, "Zr": 0.0}, "lowest_empty_state_shares": {"O": 0.39, "Si": 0.0, "Hf": 0.39, "Al": 0.01, "Zr": 0.21}, "threshold_shift_V": 0.323, "largest_force_left_eV_per_angstrom": 0.631, "dopants": {"Al": {"effective_coordination_number": 3.93, "oxygen_bond_angstrom": 1.772, "share_of_its_oxygens_on_Si": 0.39, "share_of_its_oxygens_on_Hf": 0.56}, "Zr": {"effective_coordination_number": 5.28, "oxygen_bond_angstrom": 2.078, "share_of_its_oxygens_on_Si": 0.09, "share_of_its_oxygens_on_Hf": 0.82}}, "Si_O_Si_bridges": 43, "oxygens_on_one_Si": 10, "O_O_bonds": 0}, "structure_from_the_learned_potentials": {"cell_angstrom": [10.5, 10.5, 28.0], "elements": "O O O Si O Si O Si O O O Si Si O Si O Si O O Si O O O Si Si O O O Si Si O Si O Si O Si O Si O Si O O Si O Si O O O O Si O O O O O O O O O O Si O Si O Si O O O O O Si O Hf Hf O Hf O O O O O O Hf O Hf Hf O Hf O Hf O O O O O Hf Hf Hf O O Hf O Hf O O O O Hf Hf O O O Hf O O O Hf O O Hf O O O Hf O O O O O O Hf O Hf O O O Hf O O Hf O O Hf O O O O O O O O Al Al Al O Al O O O O Al O Zr Al Zr", "tags": "111010011010001111101001000000111001010101100100101101010011110010001110222112122122121111221112111212121121212122121122212221212111212212121221111111111111111111111", "positions_angstrom": [[2.505, 5.816, 9.74], [3.538, 1.414, 11.664], [4.658, 0.286, 9.593], [3.048, 6.274, 8.233], [6.131, 4.142, 11.499], [3.704, 4.766, 5.768], [3.866, 1.414, 7.279], [3.532, 0.089, 10.719], [0.269, 8.668, 12.329], [5.513, 8.206, 5.154], [9.259, 6.821, 13.511], [8.765, 9.824, 6.086], [5.03, 0.634, 8.095], [2.208, 0.648, 5.33], [4.413, 7.997, 12.449], [6.392, 0.222, 12.054], [5.672, 7.336, 8.79], [8.314, 8.66, 11.586], [8.313, 1.507, 9.704], [8.962, 6.721, 6.277], [0.98, 7.448, 14.635], [8.94, 5.704, 7.557], [10.147, 10.12, 5.242], [0.354, 7.249, 13.145], [7.987, 1.631, 8.073], [7.657, 6.452, 5.307], [0.04, 3.918, 8.714], [5.44, 9.821, 7.204], [5.764, 9.775, 5.597], [8.961, 4.293, 8.354], [9.538, 0.389, 18.403], [6.878, 5.12, 10.413], [0.455, 1.345, 8.72], [3.611, 1.467, 5.678], [2.461, 5.691, 5.165], [6.952, 3.798, 12.866], [8.666, 0.412, 7.276], [8.907, 1.877, 11.184], [1.766, 6.825, 7.412], [0.881, 10.295, 8.905], [6.324, 6.992, 7.351], [7.858, 4.219, 9.505], [2.516, 2.71, 11.721], [6.371, 1.542, 8.146], [6.106, 6.777, 5.745], [6.064, 7.911, 12.319], [8.414, 3.063, 7.424], [5.112, 5.533, 5.342], [2.177, 10.254, 9.89], [1.471, 6.856, 5.803], [5.741, 5.912, 9.597], [10.256, 9.478, 9.791], [4.819, 0.511, 5.002], [6.288, 8.55, 9.628], [8.879, 8.308, 6.682], [3.001, 4.252, 11.93], [3.632, 4.993, 7.389], [3.628, 3.132, 5.356], [3.764, 6.69, 11.842], [1.193, 6.227, 12.17], [9.732, 9.452, 11.351], [7.925, 6.114, 11.068], [1.202, 9.896, 5.748], [1.726, 8.403, 5.268], [2.565, 5.721, 11.375], [1.096, 9.805, 7.352], [4.09, 7.516, 8.432], [7.354, 10.024, 5.269], [8.168, 2.814, 12.294], [2.102, 2.789, 10.13], [0.608, 2.701, 9.583], [10.402, 6.494, 5.536], [4.204, 9.386, 22.564], [9.46, 9.382, 22.576], [5.35, 0.634, 22.998], [5.654, 6.344, 18.168], [1.933, 4.069, 19.231], [0.424, 2.382, 21.18], [4.257, 9.752, 16.918], [5.676, 5.885, 21.179], [5.346, 4.136, 22.994], [1.752, 7.715, 19.405], [4.2, 5.883, 22.564], [8.206, 2.382, 20.993], [5.726, 0.634, 17.82], [1.542, 0.634, 21.462], [7.134, 4.222, 19.322], [8.188, 5.905, 15.255], [4.335, 0.51, 19.236], [8.622, 5.95, 18.843], [0.427, 9.383, 21.181], [8.202, 5.885, 20.993], [7.093, 0.666, 19.36], [9.409, 2.783, 17.144], [3.949, 9.297, 11.605], [1.536, 7.632, 21.458], [2.937, 2.162, 18.833], [3.013, 9.302, 18.848], [7.044, 7.507, 19.322], [2.91, 0.638, 22.937], [0.455, 0.489, 16.921], [0.104, 7.628, 22.992], [2.787, 5.956, 18.924], [5.346, 7.634, 22.995], [2.056, 0.889, 15.38], [7.606, 0.382, 14.715], [8.164, 0.634, 22.955], [5.26, 8.56, 15.473], [4.201, 2.383, 22.566], [7.077, 9.584, 17.163], [2.949, 5.88, 20.975], [4.978, 0.255, 14.724], [1.538, 4.132, 21.459], [2.955, 9.394, 20.977], [1.382, 2.224, 17.573], [5.682, 9.386, 21.185], [8.275, 2.631, 18.819], [5.027, 6.926, 16.415], [2.907, 4.135, 22.933], [9.458, 2.379, 22.576], [0.421, 5.88, 21.176], [7.393, 5.833, 17.169], [8.161, 7.634, 22.95], [6.792, 4.134, 21.476], [0.103, 4.13, 22.994], [4.413, 4.896, 18.487], [2.954, 2.381, 20.976], [9.712, 4.324, 18.956], [2.907, 7.636, 22.927], [8.591, 4.041, 14.91], [8.375, 9.348, 18.856], [9.557, 7.745, 18.506], [9.456, 5.88, 22.575], [1.817, 0.536, 19.327], [8.16, 4.133, 22.949], [8.21, 9.391, 20.994], [0.582, 4.12, 17.213], [0.108, 0.631, 22.997], [4.207, 7.6, 18.865], [6.796, 0.635, 21.479], [7.008, 2.113, 17.201], [5.68, 2.384, 21.186], [6.791, 7.635, 21.476], [9.799, 5.93, 16.505], [7.078, 5.374, 13.505], [10.118, 1.335, 15.191], [1.608, 9.302, 17.264], [1.523, 2.33, 12.908], [9.717, 9.23, 16.16], [1.675, 5.974, 17.268], [10.229, 2.74, 10.921], [6.652, 9.259, 11.182], [6.223, 0.891, 13.62], [3.69, 0.707, 15.822], [4.078, 8.15, 14.011], [7.722, 7.026, 12.478], [7.248, 8.01, 14.985], [9.414, 0.467, 11.84], [6.355, 2.684, 13.943], [1.068, 3.712, 15.403], [8.092, 9.448, 15.603], [4.148, 1.867, 17.106], [8.286, 2.249, 15.51], [1.11, 2.193, 14.556], [0.559, 7.603, 16.564]]}, "structure_after_r2SCAN": {"cell_angstrom": [10.5, 10.5, 28.0], "elements": "O O O Si O Si O Si O O O Si Si O Si O Si O O Si O O O Si Si O O O Si Si O Si O Si O Si O Si O Si O O Si O Si O O O O Si O O O O O O O O O O Si O Si O Si O O O O O Si O Hf Hf O Hf O O O O O O Hf O Hf Hf O Hf O Hf O O O O O Hf Hf Hf O O Hf O Hf O O O O Hf Hf O O O Hf O O O Hf O O Hf O O O Hf O O O O O O Hf O Hf O O O Hf O O Hf O O Hf O O O O O O O O Al Al Al O Al O O O O Al O Zr Al Zr", "tags": "111010011010001111101001000000111001010101100100101101010011110010001110222112122122121111221112111212121121212122121122212221212111212212121221111111111111111111111", "positions_angstrom": [[2.539, 5.768, 9.703], [3.746, 1.462, 11.5], [4.702, 0.143, 9.55], [3.048, 6.274, 8.233], [6.182, 4.037, 11.537], [3.704, 4.766, 5.768], [3.866, 1.414, 7.279], [3.577, 0.088, 10.668], [0.398, 8.638, 12.328], [5.513, 8.206, 5.154], [9.555, 6.55, 13.206], [8.765, 9.824, 6.086], [5.03, 0.634, 8.095], [2.208, 0.648, 5.33], [4.392, 8.013, 12.379], [6.612, 0.274, 11.757], [5.662, 7.245, 8.79], [8.433, 8.659, 11.585], [8.373, 1.492, 9.667], [8.962, 6.721, 6.277], [1.051, 7.271, 14.601], [8.94, 5.704, 7.557], [10.147, 10.12, 5.242], [0.576, 7.179, 13.065], [7.987, 1.631, 8.073], [7.657, 6.452, 5.307], [0.04, 3.918, 8.714], [5.44, 9.821, 7.204], [5.764, 9.775, 5.597], [8.961, 4.293, 8.354], [9.998, 0.217, 18.156], [6.854, 5.112, 10.486], [0.463, 1.343, 8.714], [3.611, 1.467, 5.678], [2.461, 5.691, 5.165], [7.035, 3.617, 12.856], [8.666, 0.412, 7.276], [9.023, 1.814, 11.112], [1.766, 6.825, 7.412], [0.909, 10.301, 8.886], [6.324, 6.992, 7.351], [7.978, 4.327, 9.617], [2.681, 2.701, 11.558], [6.371, 1.542, 8.146], [6.106, 6.777, 5.745], [6.061, 8.128, 12.487], [8.414, 3.063, 7.424], [5.112, 5.533, 5.342], [2.195, 10.311, 9.88], [1.471, 6.856, 5.803], [5.736, 5.785, 9.538], [10.333, 9.409, 9.759], [4.819, 0.511, 5.002], [6.314, 8.408, 9.666], [8.879, 8.308, 6.682], [3.184, 4.218, 11.853], [3.632, 4.993, 7.389], [3.628, 3.132, 5.356], [4.044, 6.661, 11.621], [1.502, 6.253, 12.124], [9.875, 9.416, 11.327], [7.635, 6.219, 11.287], [1.202, 9.896, 5.748], [1.726, 8.403, 5.268], [2.79, 5.689, 11.298], [1.096, 9.805, 7.352], [4.09, 7.516, 8.432], [7.354, 10.024, 5.269], [8.226, 2.65, 12.235], [2.184, 2.826, 10.005], [0.662, 2.714, 9.543], [10.402, 6.494, 5.536], [4.778, 9.016, 22.143], [10.035, 9.011, 22.155], [5.925, 0.263, 22.577], [6.218, 6.132, 17.633], [2.548, 3.733, 18.81], [0.998, 2.011, 20.758], [4.682, 9.443, 16.516], [6.25, 5.515, 20.758], [5.921, 3.766, 22.572], [2.27, 7.348, 18.914], [4.774, 5.513, 22.142], [8.781, 2.011, 20.572], [6.212, 0.312, 17.408], [2.116, 0.263, 21.04], [7.714, 3.846, 18.912], [8.844, 5.476, 14.903], [4.845, 0.177, 18.844], [9.145, 5.459, 18.441], [1.001, 9.013, 20.76], [8.776, 5.515, 20.571], [7.574, 0.238, 18.942], [9.86, 2.599, 16.742], [3.863, 9.321, 11.624], [2.11, 7.262, 21.036], [3.438, 1.801, 18.439], [3.554, 8.978, 18.422], [7.59, 7.175, 18.876], [3.484, 0.268, 22.515], [0.899, 0.162, 16.633], [0.678, 7.258, 22.57], [3.42, 5.609, 18.505], [5.92, 7.264, 22.573], [2.458, 0.579, 15.037], [8.008, 0.16, 14.387], [8.739, 0.264, 22.533], [5.618, 8.331, 14.925], [4.775, 2.013, 22.145], [7.421, 9.216, 16.742], [3.524, 5.51, 20.553], [5.358, -0.026, 14.376], [2.112, 3.761, 21.038], [3.529, 9.024, 20.555], [1.809, 1.857, 17.285], [6.256, 9.016, 20.763], [8.861, 2.206, 18.432], [5.579, 6.711, 15.904], [3.481, 3.764, 22.511], [10.032, 2.009, 22.154], [0.996, 5.51, 20.754], [7.914, 5.476, 16.724], [8.735, 7.264, 22.528], [7.366, 3.764, 21.054], [0.678, 3.76, 22.572], [5.041, 4.64, 17.981], [3.528, 2.011, 20.554], [10.292, 3.87, 18.733], [3.482, 7.265, 22.505], [9.374, 3.718, 14.435], [8.87, 9.009, 18.349], [10.1, 7.356, 18.304], [10.03, 5.509, 22.154], [2.333, 0.158, 18.932], [8.734, 3.762, 22.528], [8.784, 9.021, 20.572], [1.133, 3.802, 16.941], [0.682, 0.26, 22.575], [4.749, 7.303, 18.432], [7.37, 0.264, 21.057], [7.526, 1.754, 16.834], [6.255, 2.014, 20.764], [7.365, 7.264, 21.055], [10.302, 5.498, 16.47], [7.289, 5.008, 13.692], [10.524, 0.98, 14.924], [2.065, 9.015, 16.905], [1.644, 2.181, 12.64], [9.944, 8.973, 16.214], [2.253, 5.638, 16.887], [10.298, 2.749, 10.89], [6.764, 9.21, 11.107], [6.579, 0.748, 13.389], [4.084, 0.396, 15.482], [3.964, 7.996, 13.927], [7.917, 7.216, 12.628], [7.734, 7.848, 14.406], [9.606, 0.44, 11.775], [6.56, 2.463, 13.934], [1.648, 3.39, 15.156], [8.492, 9.209, 15.26], [4.603, 1.56, 16.727], [8.751, 2.016, 15.145], [1.486, 1.896, 14.303], [1.041, 7.246, 16.619]]}, "run_times": ["melt and quench of 2 cells with the learned potential PET-MAD, 64 runs (165 atoms): 2,112 to 6,407 s each on 4 vCPUs (AMD EPYC, Intel Xeon).", "r²SCAN relaxation, 128 runs (165 atoms): 99 to 1,020 s each on 16 vCPUs (AMD EPYC, Intel Xeon).", "HSE06 single point, 3 runs (165 atoms): 383 to 416 s each on 16 vCPUs (AMD EPYC)."]}